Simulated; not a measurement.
{"formula": "Ba(OH)Cl", "space_group": "Pnma", "property": "dielectric response", "method": {"name": "r²SCAN perturbation theory, at 0 K", "program": "dft"}, "notes": ["Harmonic stretches of bonds to H lie several per cent above the real ones.", "Any group that turns in the real crystal, and would add to the static permittivity, is held here in one orientation.", "The indices and the reflectance, at normal incidence, hold well below the gap and above the vibrations, and the polarisability is by Clausius and Mossotti's relation. A single permittivity is a mean over directions, and the single index and the reflectance follow from the mean electronic permittivity. The principal indices are listed lowest first, and the birefringence is their spread.", "Tensors have x along a and y in the plane of a and b, and a Born tensor is that of the atom at its site's listed position, with a row for each direction of the field.", "The listed frequencies are harmonic, at Γ and transverse, with each degenerate set given once. Stability away from Γ wasn't calculated.", "The remaining notes are on the crystal's structure and ground state.", "The gap in r²SCAN is typically 20 to 30% too narrow, by our tests."], "values": {"static_permittivity": 12.1, "electronic_permittivity": 3.1, "ionic_permittivity": 9.01, "refractive_index": 1.76, "principal_refractive_indices": [1.755, 1.758, 1.771], "birefringence": 0.016, "reflectance_below_the_gap": 0.076, "electronic_polarisability_Å3_per_formula_unit": 7.15, "static_permittivity_tensor": [[9.87, 0, 0], [0, 12.6, 0], [0, 0, 13.8]], "electronic_permittivity_tensor": [[3.08, 0, 0], [0, 3.14, 0], [0, 0, 3.09]], "born_charges_e": [{"site": "Ba", "mean": 2.67, "tensor": [[2.73, 0, 0.07], [0, 2.71, 0], [0.07, 0, 2.57]]}, {"site": "O", "mean": -1.75, "tensor": [[-1.71, 0, 0.03], [0, -1.75, 0], [0.07, 0, -1.79]]}, {"site": "H", "mean": 0.39, "tensor": [[0.29, 0, -0.11], [0, 0.4, 0], [-0.1, 0, 0.48]]}, {"site": "Cl", "mean": -1.31, "tensor": [[-1.3, 0, -0.11], [0, -1.36, 0], [-0.08, 0, -1.26]]}], "infrared_active_frequencies_cm-1": [79, 85, 113, 119, 122, 138, 147, 215, 216, 233, 295, 314, 678, 703, 704, 3703, 3704], "permittivity_that_each_adds": [0.52, 0.71, 2.45, 2.48, 0.0, 1.24, 0.01, 0.49, 0.61, 0.2, 0.12, 0.01, 0.1, 0.08, 0.0, 0.0, 0.0], "other_optical_frequencies_cm-1": [56, 65, 76, 78, 94, 95, 120, 121, 129, 132, 139, 141, 154, 164, 202, 203, 215, 217, 258, 273, 274, 656, 662, 703, 707, 708, 3704, 3707], "highest_polar_longitudinal_frequency_cm-1": 3708}, "structure": {"cell": {"a": 7.398, "b": 4.709, "c": 8.342}, "sites": [["Ba", "4c", 0.1886, 0.25, 0.1102], ["O", "4c", 0.3369, 0.25, 0.4281], ["H", "4c", 0.2106, 0.25, 0.4577], ["Cl", "4c", 0.493, 0.25, 0.8303]], "relaxed_in": "r²SCAN", "starting_structure": "a calculated one from the Materials Project"}, "ground_state": {"method": "r²SCAN", "program": "dft", "energy_above_hull_meV_per_atom": 0, "magnetic_order": "none"}, "notes_on_the_results": {"notes": ["Of the 9.01 that the ions add to the mean permittivity, 2.48 comes from the vibration at 119 cm⁻¹ (kinetic energy 73% Cl and 24% Ba), 2.45 from that at 113 cm⁻¹ (65% Cl and 29% Ba) and 1.24 from that at 138 cm⁻¹ (73% Cl and 26% Ba). The lowest vibration that adds 0.1 or more is at 79 cm⁻¹ (84% Ba), and adds 0.52. The polar vibrations' mean frequency, weighted by what each adds and taken over inverse squares, is 119 cm⁻¹.", "The lowest optical vibration's kinetic energy is 95% Ba, and the highest one's 94% H.", "The structure's symmetry forbids piezoelectricity."], "on_the_method": {"known_error": "In our tests against measurements, in r²SCAN, electronic permittivities of main-group and closed-shell compounds were typically 4% too high (65 crystals), and static ones under 20 were 4% off (85, mostly measured at room temperature), but no tested crystal was molecular or hydrogen-bonded."}}, "run_times": {"this_property": ["r²SCAN DFPT Γ-point phonons, permittivity and Born charges with their ground state (16 atoms, 45 k-points, further k-points of its own for the field's response): 29 s on 16 vCPUs (AMD EPYC)."]}}